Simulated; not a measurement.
{"material": "amorphous Sb₃₇Ge₃₁Se₃₂", "nominal_atomic_percent": {"Ge": 31.0, "Sb": 37.0, "Se": 32.0}, "how_its_cells_were_made": "A learned potential (a NEP) cooled 6 melts of about 100 atoms (starting temperature 1200 K) at 0.7 K/ps, under 0.3 GPa, and another, PET-MAD, annealed them. VASP, in r²SCAN+rVV10 without spin, then relaxed each glass's atoms and volume at 0 K. The melts were cooled under a load, which was chosen to bring six trial glasses near their measured densities. So fast a quench leaves more disorder than a real glass has, and the composition may really crystallise or unmix.", "cell": "Number 1 of 6. One cell's values scatter about the glass's.", "atoms_in_the_cell": {"Ge": 30, "Sb": 36, "Se": 31}, "structure": {"method": "A learned potential's quench, last relaxed in r²SCAN+rVV10 by our DFT code.", "cubic_cell_side_angstrom": 14.071, "positions_angstrom": {"Ge": [[1.28, 11.67, 13.39], [13.74, 11.55, 3.63], [3.45, 10.13, 7.64], [8.79, 12.61, 9.47], [9.94, 12.13, 3.26], [5.41, 11.29, 13.72], [5.17, 2.62, 13.71], [8.46, 13.78, 13.59], [5.11, 0.7, 3.99], [11.91, 4.35, 5.33], [10.3, 4.82, 8.45], [8.79, 9.84, 12.66], [8.01, 3.7, 8.07], [4.42, 6.11, 0.62], [0.92, 0.1, 13.89], [3.1, 0.35, 10.27], [7.14, 8.01, 12.41], [10.3, 5.84, 12.35], [7.99, 10.75, 2.54], [7.83, 11.46, 0.16], [9.64, 10.48, 10.44], [4.78, 8.28, 11.54], [6.51, 0.79, 0.63], [2.25, 0.25, 7.4], [4.57, 13.38, 0.54], [3.08, 6.85, 12.69], [6.27, 3.92, 5.47], [12.82, 8.9, 12.97], [0.33, 12.0, 10.9], [2.8, 6.81, 8.4]], "Sb": [[11.37, 12.72, 13.22], [9.6, 1.76, 11.64], [9.13, 8.46, 8.7], [4.16, 1.94, 8.36], [12.3, 10.3, 10.66], [1.35, 3.39, 11.92], [0.44, 0.24, 9.56], [7.54, 7.53, 5.09], [0.78, 7.06, 10.15], [7.09, 2.03, 10.15], [4.65, 12.35, 9.48], [3.82, 10.76, 11.7], [13.02, 0.2, 6.02], [8.87, 8.24, 2.63], [5.52, 11.16, 3.66], [2.44, 4.2, 7.61], [8.45, 11.64, 6.82], [0.14, 5.61, 13.3], [13.19, 7.56, 4.81], [3.29, 0.84, 12.86], [10.93, 5.02, 1.89], [1.02, 5.28, 1.97], [6.76, 13.36, 11.15], [13.06, 0.04, 3.05], [3.11, 13.46, 2.76], [0.17, 4.24, 9.4], [1.26, 1.48, 2.08], [3.59, 4.88, 10.93], [2.02, 9.15, 0.95], [13.47, 8.89, 8.41], [7.15, 6.74, 0.72], [2.89, 12.22, 5.85], [6.21, 4.17, 11.88], [8.69, 4.36, 0.15], [12.97, 0.86, 12.34], [10.38, 0.07, 1.45]], "Se": [[11.61, 3.07, 7.26], [5.74, 13.12, 5.67], [4.96, 7.72, 9.21], [1.58, 10.33, 9.48], [8.3, 6.53, 10.94], [10.81, 6.47, 5.29], [8.13, 2.57, 5.94], [11.15, 2.99, 3.55], [11.35, 7.19, 9.16], [0.07, 11.79, 6.06], [9.72, 13.35, 5.34], [1.04, 1.69, 5.81], [6.58, 5.52, 3.75], [7.17, 1.16, 2.88], [10.55, 0.17, 9.75], [4.68, 9.51, 1.14], [5.42, 9.12, 5.2], [10.5, 8.54, 13.75], [1.54, 10.06, 3.41], [12.61, 3.75, 0.34], [0.12, 5.19, 5.33], [10.39, 9.94, 6.87], [4.26, 2.71, 4.97], [2.23, 8.25, 6.52], [13.13, 11.03, 0.28], [11.64, 10.38, 3.5], [6.08, 5.1, 7.51], [13.44, 7.32, 2.14], [3.11, 6.96, 2.52], [4.26, 3.86, 1.44], [10.91, 3.9, 10.65]]}}, "density": {"method": "The volume that VASP's r²SCAN+rVV10 gave after the learned potential's quench.", "known_error": "It was about 4% under the measured density in 32 chalcogenide glasses and films.", "g_per_cm3": 5.37}, "thermal_conductivity": {"method": "Calculated by the harmonic theory of Allen and Feldman, in r²SCAN+rVV10 without spin, by our plane-wave PAW DFT code. That relaxed the cell's atoms again at its volume, to 0.003 eV/Å, and found its force constants by perturbation theory, at 300 eV and Γ. They were interpolated to 4×4×4 wavevectors. The long-ranged forces of the Born charges are left out in this cell, where the filled and empty levels at that k-point, which may be a defect's, lie within 0.5 eV, and the levels there are smeared by 0.05 eV. A mode's diffusivity sums its couplings to the others by the heat flux, and we gave that sum's delta function a Gaussian's standard deviation of 0.4 meV, which is four spacings of the lower half of the modes. The modes have Bose–Einstein statistics, and the structure is frozen at every temperature. Anharmonicity, the long free paths of sound waves, any electrons' heat and a film's interfaces are left out.", "known_error": "It usually reads low, and it failed its check on changes. For about 35 chalcogenide glasses and films at room temperature, it gave a median of about 0.75 of the measured value, and 0.6 to 1.15 for eight in ten. Most bulk selenides read about 0.7, as did Ge₂Sb₂Te₅, the best-measured film, while one laboratory's films and two Te-rich glasses mostly read high. It followed the changes among bulk Ge–Ga–Se glasses, but among like tellurides it did worse than assuming none. Other temperatures are unchecked, and many such glasses soften or crystallise below 600 K.", "at_300_k_w_per_m_k": 0.172, "along_x_y_and_z_at_300_k_w_per_m_k": [0.183, 0.162, 0.17], "by_temperature_w_per_m_k": {"100 K": 0.157, "150 K": 0.166, "200 K": 0.169, "250 K": 0.171, "300 K": 0.172, "400 K": 0.173, "500 K": 0.173, "600 K": 0.173}}, "run_times": ["r²SCAN+rVV10 relaxation, perturbation theory and Allen–Feldman sums in our DFT code (97 atoms): 944 s on 16 vCPUs (AMD EPYC)."]}